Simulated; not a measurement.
{"material": "Cmcm TiSi₂(001) on P6₃/mmc Re(10-10)", "family": "joints between two conductors", "design": {"substrate": "Re", "film": "TiSi2 Cmcm", "fit": 1}, "method": "One abrupt interface between two stoichiometric slabs in vacuum, at 0 K, with the film strained to the substrate. Indices are on the axes of each space group's standard setting. Each crystal was relaxed beforehand in r²SCAN+rVV10 in VASP. The learned potential PET-MAD ranked its faces and endings, and with D3 chose the arrangement, and but for magnetic metals and some other magnets set the film's thinning and inner displacements and each slab's far face, which DFT holds as they are. r²SCAN+rVV10 in our DFT code (PAW, 480 eV, dipole correction) relaxed up to 6 Å on each side of the interface, and the same atoms of each slab alone, for up to three pairs of endings. The values are those of the pair with the highest work of separation less the cost of its two cuts, which is the potential's less what the bare slabs gain in DFT.", "check_against_measurements": {"summary": "The works were compared with published values for 30 pairs. The 6 pairs of solid elements, whose values rest on estimated surface energies, were 0.27 J/m² off (root mean square), but the 24 of a metal on a carbide, nitride or boride, mostly measured as liquid drops and then raised by 28% (the median by which the solid metals' calculated surface energies exceed their liquids' measured surface tensions), were 1.3 J/m² too high on average, and their differences hardly beat predicting none (1.15 against 1.26 J/m²). The work functions of 41 faces, nearly all of elements, were 0.31 eV off, and 0.11 eV too low on average. Works between other compounds, and the distance, are unchecked. About a fifth of the library was added after this comparison: most of its magnets, ordered alloys and semimetals, every crystal of over 24 atoms, and those with Pr, Nd or a noble gas.", "properties": {"work of separation": {"bar": "missed, with an error in a change of 1.18 J/m², against a bar of 0.45 and 1.44 for predicting no change", "least_change_taken_as_resolved": "1.45 J/m²"}, "contact potential": {"bar": "missed, with an error in a change of 0.41 eV, against a bar of 0.30 and 0.82 for predicting no change", "least_change_taken_as_resolved": "0.45 eV"}}}, "warnings": ["Nothing tests how far the two crystals would react in time, or whether this interface could be grown. Other faces, endings or oxygen contents can give very different values."], "substrate": {"formula": "Re", "space_group": "P6_3/mmc", "lattice_lengths_A": [2.751, 2.751, 4.448], "face": "(10-10)", "cells_in_the_ending": 1, "outer_planes_before_relaxing": "Re, Re at 0.8 Å, Re at 2.4 Å", "bare_work_function_eV": 4.8}, "film": {"formula": "TiSi2", "space_group": "Cmcm", "lattice_lengths_A": [3.522, 13.501, 3.563], "face": "(001)", "cells_in_the_ending": 1, "outer_planes_before_relaxing": "TiSi₂, TiSi₂ at 1.8 Å", "on_the_relaxed_bare_face": "each element's outermost atom lies at a depth of 0.0 Å for Si and 0.2 Å for Ti", "note": "The lattice lengths are the unstrained crystal's, and the bare levels the strained film's.", "bare_work_function_eV": 4.61}, "fit": "2 cells of TiSi₂(001) on 4 of Re(10-10), with [100] along [2-42-3], in 48.9 Å² and 82 atoms; the film is strained by +3.8% and −0.9% in the plane and −0.5% along its normal", "values": {"work_of_separation_J_per_m2": 4.54, "shortest_distance_across_A": 2.43, "contact_potential_eV": -0.2}, "standard_errors": {}, "definitions": {"work_of_separation_J_per_m2": "The energy to part the interface into two relaxed slabs, with the film still strained.", "shortest_distance_across_A": "The shortest distance between an atom of the substrate and one of the film.", "contact_potential_eV": "The film's work function less the substrate's, on the bare faces that join."}, "search": ["the learned potential PET-MAD, with D3's dispersion, relaxed 32 placings, and has a work of separation of 5.22 J/m² for this one", "Re ends, before relaxing and in one cell of its face, in Re, Re at 0.8 Å, Re at 2.4 Å", "TiSi₂ ends, before relaxing and in one cell of its face, in TiSi₂, TiSi₂ at 1.8 Å"], "other_endings": [], "bonding": "shortest distance across 2.43 Å (Si–Re, the film's atom first); contacts within 1.17 times their covalent radii and 0.7 Å of both atoms' shortest: Si–Re 24.5 per nm² at 2.43–2.81 Å, Ti–Re 12.3 per nm² at 2.54–3.12 Å", "structure": {"cell_A": [[5.502, 4.448, 0.0], [-5.502, 4.448, 0.0], [0.0, 0.0, 35.84]], "symbols": "Re Re Re Re Re Re Re Re Re Re Re Re Re Re Re Re Re Re Re Re Re Re Re Re Re Re Re Re Re Re Re Re Re Re Re Re Re Re Re Re Ti Si Si Ti Si Si Ti Si Si Ti Si Si Ti Si Si Ti Si Si Ti Si Si Ti Si Si Ti Si Si Ti Si Si Ti Si Si Ti Si Si Ti Si Si Ti Si Si", "substrate_atoms": 40, "positions_from_the_learned_potential_A": [[0.0, 7.78, 6.59], [-1.38, 5.56, 7.23], [-1.38, 7.78, 8.81], [-2.75, 5.56, 9.63], [-0.0, 7.78, 11.23], [-1.36, 5.56, 12.0], [4.11, 3.35, 13.61], [-2.76, 5.55, 14.33], [0.02, 7.77, 15.88], [-1.33, 5.66, 16.59], [2.75, 3.33, 6.59], [-4.13, 5.56, 7.23], [1.37, 3.33, 8.81], [0.0, 1.11, 9.63], [2.75, 3.34, 11.23], [1.37, 1.12, 11.99], [1.38, 3.34, 13.65], [-0.01, 1.15, 14.38], [2.72, 3.33, 16.02], [-4.15, 5.51, 16.64], [-2.75, 3.33, 6.59], [1.37, 5.56, 7.23], [1.37, 7.78, 8.81], [0.0, 5.56, 9.63], [-2.75, 3.34, 11.23], [1.38, 5.55, 12.01], [-4.11, 3.33, 13.6], [0.03, 5.52, 14.39], [-2.74, 3.36, 15.99], [1.41, 5.61, 17.0], [0.0, 3.33, 6.59], [4.13, 5.56, 7.23], [-1.38, 3.33, 8.81], [2.75, 5.56, 9.63], [-0.0, 3.34, 11.23], [4.12, 5.56, 12.01], [-1.37, 3.33, 13.63], [2.74, 5.58, 14.44], [-0.0, 3.35, 16.01], [4.14, 5.49, 16.72], [-2.77, 5.67, 29.02], [-0.2, 5.23, 29.25], [0.12, 1.71, 29.09], [-1.09, 3.38, 27.38], [-3.78, 4.07, 27.32], [1.5, 2.85, 27.4], [-2.8, 5.7, 25.56], [-0.08, 4.96, 25.59], [0.11, 1.75, 25.59], [-1.09, 3.36, 23.84], [-3.78, 4.08, 23.84], [1.51, 2.85, 23.84], [-2.79, 5.68, 22.07], [-0.07, 4.97, 22.11], [0.13, 1.73, 22.08], [-1.1, 3.34, 20.44], [-3.75, 3.96, 20.29], [1.52, 2.9, 20.36], [-2.76, 5.7, 18.76], [-0.25, 4.66, 18.49], [0.04, 2.0, 18.52], [-0.02, 7.9, 29.02], [-2.95, 3.0, 29.25], [2.87, 3.93, 29.09], [1.66, 5.61, 27.38], [-1.02, 6.29, 27.32], [4.25, 5.08, 27.4], [-0.05, 7.92, 25.56], [-2.83, 2.73, 25.59], [2.86, 3.98, 25.59], [1.66, 5.58, 23.84], [-1.03, 6.3, 23.84], [4.26, 5.08, 23.84], [-0.04, 7.91, 22.1], [-2.87, 2.72, 22.1], [2.88, 3.99, 22.07], [1.64, 5.6, 20.32], [-0.95, 6.24, 20.34], [4.26, 5.09, 20.28], [-0.04, 7.88, 18.55], [-2.62, 2.68, 18.39], [2.84, 4.07, 18.5]], "relaxed_positions_A": [[0.0, 7.78, 6.59], [-1.38, 5.56, 7.23], [-1.38, 7.78, 8.81], [-2.75, 5.56, 9.63], [0.0, 7.78, 11.23], [-1.36, 5.59, 12.01], [4.11, 3.35, 13.62], [-2.75, 5.53, 14.33], [0.03, 7.8, 15.88], [-1.34, 5.71, 16.6], [2.75, 3.33, 6.59], [-4.13, 5.56, 7.23], [1.37, 3.33, 8.81], [0.0, 1.11, 9.63], [2.75, 3.34, 11.23], [1.37, 1.11, 12.0], [1.38, 3.35, 13.63], [-0.02, 1.19, 14.37], [2.73, 3.33, 15.99], [-4.16, 5.49, 16.64], [-2.75, 3.33, 6.59], [1.37, 5.56, 7.23], [1.37, 7.78, 8.81], [0.0, 5.56, 9.63], [-2.75, 3.34, 11.23], [1.38, 5.56, 12.02], [-4.12, 3.34, 13.6], [0.03, 5.48, 14.41], [-2.72, 3.36, 16.0], [1.42, 5.6, 17.01], [0.0, 3.33, 6.59], [4.13, 5.56, 7.23], [-1.38, 3.33, 8.81], [2.75, 5.56, 9.63], [0.0, 3.34, 11.23], [4.11, 5.53, 12.02], [-1.37, 3.32, 13.61], [2.72, 5.6, 14.45], [-0.01, 3.36, 16.03], [4.14, 5.47, 16.71], [-2.78, 5.6, 29.11], [-0.21, 5.16, 29.34], [0.11, 1.64, 29.18], [-1.11, 3.31, 27.47], [-3.79, 4.0, 27.41], [1.49, 2.78, 27.49], [-2.81, 5.62, 25.65], [-0.09, 4.89, 25.68], [0.1, 1.68, 25.68], [-1.1, 3.29, 23.93], [-3.79, 4.0, 23.93], [1.5, 2.78, 23.93], [-2.79, 5.6, 22.14], [-0.1, 4.93, 22.18], [0.12, 1.67, 22.15], [-1.1, 3.29, 20.48], [-3.78, 3.88, 20.34], [1.51, 2.82, 20.39], [-2.76, 5.58, 18.76], [-0.26, 4.62, 18.48], [0.01, 2.02, 18.5], [-0.03, 7.83, 29.11], [-2.96, 2.93, 29.34], [2.86, 3.86, 29.18], [1.65, 5.53, 27.47], [-1.04, 6.22, 27.41], [4.24, 5.01, 27.49], [-0.06, 7.85, 25.65], [-2.84, 2.66, 25.68], [2.85, 3.9, 25.68], [1.65, 5.51, 23.93], [-1.04, 6.23, 23.93], [4.25, 5.01, 23.93], [-0.05, 7.82, 22.17], [-2.89, 2.68, 22.17], [2.87, 3.93, 22.13], [1.62, 5.55, 20.35], [-0.96, 6.15, 20.36], [4.26, 5.01, 20.32], [-0.05, 7.78, 18.55], [-2.67, 2.66, 18.43], [2.85, 4.03, 18.47]], "largest_force_eV_per_A": 0.075}, "run_times": ["structure search with the learned potential PET-MAD and D3 (82 atoms): 123 s on 16 vCPUs (AMD EPYC).", "r²SCAN+rVV10 relaxation of a slab in our DFT code, 3 runs (40 to 82 atoms): 36 to 98 s each on 16 vCPUs (AMD EPYC, Intel Xeon).", "r²SCAN+rVV10 single point of a slab in our DFT code, 3 runs (40 to 82 atoms): 29 to 166 s each on 16 vCPUs (AMD EPYC)."]}